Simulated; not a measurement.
{"formula": "TaV2Ga", "space_group": "P4/mmm", "property": "optical response and colour of a metal", "method": {"name": "r²SCAN", "program": "dft", "known_error": "In our tests on 21 metals, its reflectance near 633 nm missed the measured one by 4 percentage points in the median, but by 19 to 28 in copper, TiN and AuAl₂, and in an earlier test by 38 in VN."}, "notes": ["The spectrum is that of independent particles, without local fields or spin–orbit coupling. The free electrons' damping isn't calculated, but taken as 0.1 eV. The transitions between bands are smeared by 0.1 eV, and their lifetimes, which would smooth peaks and dips, are left out.", "A reflectance is a flat surface's at normal incidence, and the colour is that of its mirror reflection in daylight. They and ε are means over polarisations. The film is free-standing and has that mean ε, and the sunlight is AM1.5G. The sphere is far smaller than the wavelength, and a value for a range is a mean over photon energy. The dip is the lowest clear local minimum from 390 to 750 nm, and its place is only rough.", "These are the figures of the magnetic order that is given, and can change much with that order. The plasma energy and colour can be far off if the moments are false.", "The lowest plasmon is taken as the first energy at which ε₁ rises through zero with an ε₂ under 2, or under 5 if that zero is sharp. The strongest peak of energy loss can lie far higher. Over 8 eV ε₁ often grazes zero, so the plasmon can be many eV wide, and another zero could have counted. Its energy hasn't been tested against measurement.", "The remaining notes are on the crystal's structure and ground state.", "r²SCAN can give a metal moments that are too large, or that the real one lacks, and can choose the wrong order.", "r²SCAN's large moments on V made several metals' volumes over 5% too large in our tests."], "structure": {"cell": {"a": 3.208, "c": 5.915}, "sites": [["Ta", "1a", 0, 0, 0], ["V", "2h", 0.5, 0.5, 0.2529], ["Ga", "1b", 0, 0, 0.5]], "relaxed_in": "r²SCAN", "starting_structure": "a calculated one from the Alexandria database"}, "values": {"unscreened_plasma_energy_of_free_electrons_eV": 2.87, "least_unscreened_plasma_energy_over_polarisations_eV": 1.81, "polarisation_of_plasmon_and_onset": "across c", "lowest_plasmon_eV": 19.74, "interband_onset_eV": null, "reflectance_percent": {"450 nm": 46, "550 nm": 59, "633 nm": 56, "650 nm": 55}, "permittivity_at_633_nm": {"ε1": 8.9, "ε2": 29}, "dip_in_reflectance": {"wavelength_nm": 460, "reflectance_percent": 46}, "interband_ε2": {"0.5 eV": 24, "0.75 eV": 23, "1 eV": 29, "1.25 eV": 34, "1.5 eV": 36, "2 eV": 29, "3 eV": 19, "5 eV": 12}, "colour_CIELAB": {"L*": 80, "a*": -3, "b*": 10, "C*": 10}, "sunlight_absorbed_by_an_opaque_piece_percent": 45, "daylight_through_a_10_nm_film_percent": 17, "width_of_hyperbolic_range_eV": 0.0, "absorption_of_a_small_sphere_in_water_um2_per_um3": {"400 to 700 nm": 11, "700 to 1350 nm": 3.3}, "mean_interband_ε2_from_800_to_2500_nm": 29}, "ground_state": {"method": "r²SCAN", "program": "dft", "energy_above_hull_meV_per_atom": 59, "magnetic_order": "antiferromagnetic"}, "notes_on_the_results": {"notes": ["The free electrons' plasma energy is 2.87 eV (3.3 across c and 1.8 along c). The plasmon is given for light polarised across c, where the crystal conducts best. That polarisation's ε₁ first rises through zero at 0.56 eV, but with an ε₂ of 27 that is too damped to count as a plasmon. The lowest zero that is sharp, or has little loss, is the plasmon at 19.74 eV.", "Up to 8 eV, the mean ε₂ of the transitions between bands has local peaks of 35 at 1.4 eV and 20 at 3.1 eV. For light polarised across c, the ε₂ of the transitions between bands is already over 1 at 0.3 eV, the lowest energy that is looked at, so no onset is given. A clear window, in which it stays under 1 just above the plasmon, is looked for only where the plasmon lies under 5 eV.", "The absorption of a small sphere of it in water has no strong, clear peak between 0.5 and 5 eV, but rises to 41 μm² per μm³ by 5 eV. The sphere's plasmon needs ε₁ near −3.5 and a small ε₂.", "From 3.63 eV to 4.13 eV, ε₁ is negative for one polarisation and positive for another, and that is the widest of several such stretches. But to count as hyperbolic it has to be larger in size than ε₂ in both, and no such range is 0.05 eV wide. Within that stretch it comes nearest at 3.76 eV, where ε is −1.7 + 17i across c and 1.8 + 18i along c."]}, "run_times": {"this_property": ["r²SCAN single point with independent-particle optics (8 atoms, 720 k-points, 180-point k-mesh for the optics, 121 bands, k·p interpolation between the k-points, spin-polarised): 3.2 min on 4 vCPUs (Intel Xeon)."]}}